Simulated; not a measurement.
{"formula": "LaSbO", "space_group": "I4/mmm", "property": "orbital make-up of the electronic states", "method": {"name": "r²SCAN, with Löwdin's projections of the states", "program": "our DFT code", "known_error": "In our tests on 61 crystals, our DFT code and VASP agreed within 0.05 eV on a centre and 1 point on a share nine times in ten, but another choice of orbitals often changes a share by 10 to 60% of itself, and typically moves a centre by 0.1 eV, or by 0.3 for an early metal's d and 0.7 for a metal's p."}, "notes": ["Our DFT code projects the states on free atoms' orbitals, made orthogonal by Löwdin's method, and our own script averages over energy, so counts and shares are approximate.", "A shell's centre is the mean energy of the middle 80% of its filled states, over all its element's atoms, and its marks are the means around their 10% and 90% points. Its count includes its share of the bonds, so a formally empty shell has one too.", "What a shell has below the lowest energy that is counted, as in the 2s bands of N, O and F, is left out, so its count can be short.", "Energies are from the Fermi level, and states are counted down to −12 eV, or −17 for Sb 5s. A shell may have gaps between its marks, so its centre is a mean and needn't be a level. Weight in a distant band can pull a mark far out, and the centre too.", "Densities of states are of both spins, and are converged to about 5%, except beside narrow peaks and in dips. Those at the Fermi level are averaged over about 0.1 eV, so beside a steep edge they take in its tail.", "The rest of the states lies in shells that aren't named, such as most elements' outer s, or in no orbital, as between the atoms. Most metals' empty p shells aren't projected on, so their neighbours' counts and shares take in part of that weight.", "The d shell of La is wide enough to take in part of the neighbours' states, so its weight in the filled states and at the Fermi level can be too high.", "The f shell of La is empty in the free atom, so its count is mixed in from other states, and its weight in the filled states and at the Fermi level depends much on the projection.", "These states are calculated without spin–orbit coupling, which would split Sb 5p."], "values": {"filled_shells": {"La 5d": {"electrons_per_atom": 1.4, "centre_eV": -4.29, "lower_mark_eV": -6.6, "upper_mark_eV": -1.5}, "La 4f": {"electrons_per_atom": 0.2, "centre_eV": -3.41, "lower_mark_eV": -5.0, "upper_mark_eV": -0.6}, "Sb 5s": {"electrons_per_atom": 1.7, "centre_eV": -9.28, "lower_mark_eV": -11.5, "upper_mark_eV": -4.4}, "Sb 5p": {"electrons_per_atom": 3.4, "centre_eV": -2.82, "lower_mark_eV": -6.8, "upper_mark_eV": -0.9}, "O 2p": {"electrons_per_atom": 4.7, "centre_eV": -4.55, "lower_mark_eV": -5.1, "upper_mark_eV": -3.7}}, "states_at_the_fermi_level_per_eV_per_atom": 0.2, "mean_states_per_eV_per_atom_in_ranges_from_the_fermi_level": {"−1.5 to 0 eV": 0.23, "−0.3 to 0 eV": 0.14, "0 to 0.3 eV": 0.16, "0 to 1.5 eV": 0.22}, "shares_at_the_fermi_level_percent": {"Sb 5p": 66, "La 5d": 13, "La 4f": 9, "Sb 5s": 6, "O 2p": 3, "the rest": 3}, "states_at_the_fermi_level_per_eV_per_atom_of_its_element": {"La 5d": 0.078, "La 4f": 0.056, "Sb 5s": 0.035, "Sb 5p": 0.41, "O 2p": 0.016}}, "structure": {"cell": {"a": 4.296, "c": 15.707}, "sites": [["La", "4e", 0, 0, 0.1776], ["Sb", "4c", 0, 0.5, 0], ["O", "4d", 0, 0.5, 0.25]], "relaxed_in": "r²SCAN", "starting_structure": "a calculated one from the Open Quantum Materials Database"}, "ground_state": {"method": "r²SCAN", "program": "our DFT code", "energy_above_hull_meV_per_atom": 17, "magnetic_order": "none"}, "notes_on_the_results": {"notes": ["Within 1.5 eV of the Fermi level the density of states, per eV and atom and averaged over about 0.1 eV, is highest (0.52) at the upper end of that range. Within 1.5 eV of the Fermi level it is lowest (0.12) at +0.60 eV.", "The remaining notes are on the crystal's structure and ground state.", "Another structure of this formula, one from Alexandria in space group C2/m, lies 8 meV per atom below the crystal."]}, "run_times": {"this_property": ["Our DFT code, r²SCAN single point with density of states (6 atoms, 9×9×9 k-mesh, 16×16×16 k-mesh for the density of states): 22 s on 16 vCPUs (Intel Xeon)."]}}